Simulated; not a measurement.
{"formula": "Na2Zn(SeO4)2·2H2O", "space_group": "P-1", "property": "relaxed structure and formation energy", "method": {"name": "r²SCAN", "program": "dft", "known_error": "On oxides and halides in our tests, it missed measured formation enthalpies by 0.07 eV per atom and volumes by 1% on average. Its competing phases and elements may have used one too. Put on one zero, their energies agreed within 0.13 meV per atom in nine of ten, but about one magnetic run in fifty ended in another state."}, "notes": ["The hull is built from a list of measured and predicted phases of these elements, in the same method. Most of those were relaxed by a learned potential and then loosely by DFT, which in a few left the potential's cell as it was.", "The formation energy leaves out zero-point energy, which matters with so much hydrogen.", "A label such as H1 counts that element's sites, in the structure's order.", "Our list of phases has no other structure of this formula, so none was compared.", "The gap in r²SCAN is typically 20 to 30% too narrow, by our tests."], "structure": {"cell": {"a": 5.543, "b": 5.935, "c": 7.137, "alpha": 108.23, "beta": 98.67, "gamma": 107.84}, "sites": [["Na", "2i", 0.3435, 0.7195, 0.25], ["Zn", "1a", 0, 0, 0], ["H", "2i", 0.0805, 0.1536, 0.7026], ["H", "2i", 0.1407, 0.124, 0.3893], ["Se", "2i", 0.3291, 0.6639, 0.7597], ["O", "2i", 0.0713, 0.9599, 0.271], ["O", "2i", 0.0819, 0.6595, 0.8664], ["O", "2i", 0.2847, 0.3635, 0.6277], ["O", "2i", 0.3486, 0.8297, 0.6155], ["O", "2i", 0.3994, 0.229, 0.0509]], "relaxed_in": "r²SCAN", "before_relaxation": {"source": "a measured one from the Crystallography Open Database", "space_group": "P-1", "cell": {"a": 5.571, "b": 5.93, "c": 7.178, "alpha": 108.17, "beta": 99.2, "gamma": 106.81}, "sites": [["Na", "2i", 0.3342, 0.7104, 0.2506], ["Zn", "1a", 0, 0, 0], ["H", "2i", 0.042, 0.118, 0.707], ["H", "2i", 0.125, 0.104, 0.364], ["Se", "2i", 0.3368, 0.6649, 0.7603], ["O", "2i", 0.0677, 0.9588, 0.271], ["O", "2i", 0.101, 0.6669, 0.8734], ["O", "2i", 0.2841, 0.3672, 0.6239], ["O", "2i", 0.3537, 0.8361, 0.6223], ["O", "2i", 0.3903, 0.2398, 0.06]]}}, "values": {"formation_energy_eV_per_atom": -1.23, "energy_above_hull_meV_per_atom": 0, "cohesive_energy_eV_per_atom": 3.67, "band_gap_eV": 4.1, "gap_is_direct": false, "least_direct_gap_eV": 4.25, "density_g_per_cm3": 3.52, "volume_Å3_per_atom": 10.75, "magnetic_order": "none", "dimensions_of_bonding": 3, "is_polar": false, "nearest_neighbours_Å": {"H–O": 0.98, "Se–O": 1.63, "Zn–O": 2.02, "Na–O": 2.36}, "neighbours": {"Na": "8 O at 2.36 to 2.95 Å", "Zn": "6 O (2 at 2.02, 2 at 2.12 and 2 at 2.16 Å) [ZnO₆ octahedron]", "H1 and H2": "1 O at 0.98 to 0.99 Å, facing 1 O at 1.69 to 1.71 Å (O–H···O 165 to 166°)", "Se": "4 O (1 at 1.63, 1 at 1.65 and 2 at 1.66 Å) [SeO₄ tetrahedron, angles 105 to 114°]", "O1": "2 H at 0.98 and 0.99 Å (106° apart), 1 Zn at 2.02 Å and 1 Na at 2.36 Å", "O2 and O5": "1 Se at 1.66 Å, 1 Zn at 2.12 to 2.16 Å (Se–O–Zn 122 to 134°) and 2 Na at 2.51 to 2.95 Å", "O3": "1 Se at 1.65 Å and 1 Na at 2.37 Å", "O4": "1 Se at 1.63 Å and 2 Na at 2.47 and 2.48 Å"}, "shortest_distances_of_other_pairs_Å": {"Na–Zn": 3.52, "Na–Na": 3.74}, "lowest_mixture_of_other_formulas": [{"formula": "ZnSeO4·H2O", "space_group": "C2/c", "share_of_atoms": 0.379, "formation_energy_eV_per_atom": -1.066, "structure_is_from": "the Materials Project"}, {"formula": "Na2SeO4", "space_group": "Fddd", "share_of_atoms": 0.368, "formation_energy_eV_per_atom": -1.49, "structure_is_from": "the Materials Project"}, {"formula": "ZnSeO4·6H2O", "space_group": "P4_12_12", "share_of_atoms": 0.253, "formation_energy_eV_per_atom": -1.054, "structure_is_from": "the Materials Project"}], "energy_above_that_mixture_meV_per_atom": -11}, "measured": ["Measured at an unlisted temperature: a = 5.571 Å, b = 5.930 Å, c = 7.178 Å, α = 108.17°, β = 99.20° and γ = 106.81° (Zeitschrift für Kristallographie 218, 201, 2003; COD 8103799). The relaxed volume is 1.5% smaller. In the measured cell, the relaxed fractional coordinates put every atom but H within 0.11 Å of its measured place, and every H within 0.27 Å. A measured place of H is often rough, above all where it was found with X-rays, which hardly see H and put it too near the atom that it is bonded to.", "Measured: volume 10.91 Å³/atom (diffraction)."], "notes_on_the_results": {"notes": ["DFT reaches this structure both by itself and after a learned potential has taken the relaxation's first steps. No distortion of lower symmetry was looked for, except any that an order of spins or orbitals brings, so the crystal may be unstable against one.", "Through its 8 O, Na shares edges with 3 Na, 2 Zn and 2 Se, and corners with 1 Zn and 3 Se. Through its 6 O, Zn shares edges with 4 Na, and corners with 2 Na and 4 Se. Through its 4 O, Se shares edges with 2 Na, and corners with 3 Na and 2 Zn.", "The formation energy is relative to bcc Na, hcp Zn, H₂ molecules, trigonal Se and O₂ molecules.", "The relaxed crystal is itself among the listed phases, one from the Materials Project, and the Materials Project or the COD lists a sample in its space group.", "No moments survive from a start with parallel spins.", "The band gap is indirect, from the zone-boundary point k = (0, 0.5, −0.5) to Γ. The least direct gap lies at Γ. Here k is in the reciprocal axes of the conventional cell."]}, "run_times": {"relaxation_and_ground_state": ["r²SCAN single point, 3 runs (19 atoms): from 7 s (48 k-points, spin-polarised) to 10 s (210 k-points) on 16 vCPUs (AMD EPYC), summing to 25 s.", "r²SCAN relaxation, 2 runs (19 atoms): 10 s (48 k-points, 6 steps) and 13 s (36 k-points, 7 steps) on 16 vCPUs (AMD EPYC).", "r²SCAN single point with band energies, 2 runs (19 atoms, 48 k-points): 7 s (bands at 29 k-points) and 8 s (bands at 184 k-points) on 16 vCPUs (AMD EPYC).", "Together these used 17 vCPU-minutes."]}}